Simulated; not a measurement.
{"formula": "ZnS", "space_group": "P6_3mc", "property": "relaxed structure and ground state", "method": {"name": "HSEsol", "program": "dft", "in_general": "The crystal is relaxed with density functional theory in a plane-wave PAW code, using HSEsol, a hybrid of PBEsol with a quarter of exact exchange at short range, with spin. DFT starts from a learned potential's guess (PET-MAD or PET-OMat) where that lies near the starting structure, and from the starting structure too where the guess goes far. A few collinear magnetic orders are tried wherever a moment survives, and the relaxation keeps the starting symmetry unless such an order lowers it. All this is at 0 K, for perfectly ordered crystals, without zero-point energy, spin–orbit coupling, a Hubbard U or long-range dispersion forces. Here r²SCAN relaxes each crystal first and searches its magnetic orders. HSEsol then relaxes it again on a coarser k-mesh, and its energy is corrected to the usual mesh by the change that r²SCAN shows between the two. In HSE06, where we tested it, that leaves an error of about 2 meV per atom in an insulator, and up to 20 in a metal. Where both functionals give a crystal no moments and a gap of over 0.15 eV, and r²SCAN shows that the coarser mesh displaces its structure, that is corrected in the same way.", "caveats": ["HSEsol keeps HSE06's screening length, which HSE06's authors chose partly by its agreement with 13 solids' measured band gaps, and this crystal may have been among them."]}, "values": {"volume_Å3_per_atom": 19.32, "density_g_per_cm3": 4.19, "formation_energy_eV_per_atom": -0.974, "band_gap_eV": 3.37, "least_direct_gap_eV": 3.37, "magnetic_order": "none"}, "structure": {"cell": {"a": 3.791, "c": 6.209}, "sites": [["Zn", "2b", "1/3", "2/3", 0], ["S", "2b", "1/3", "2/3", 0.3747]], "relaxed_in": "HSEsol", "starting_structure": "a measured one from the Crystallography Open Database", "before_relaxation": {"space_group": "P6_3mc", "cell": {"a": 3.823, "c": 6.261}, "sites": [["Zn", "2b", "1/3", "2/3", 0], ["S", "2b", "1/3", "2/3", 0.3748]]}}, "measured": ["Measured at an unlisted temperature: a = 3.823 Å and c = 6.261 Å (Kisi and Elcombe, Acta Crystallographica C, 1989; COD 1100044). The relaxed volume is 2.5% smaller. In the measured cell, the relaxed fractional coordinates put every atom within 0.01 Å of its measured place."], "notes_on_the_results": {"notes": ["Relaxed ZnS: space group P6_3mc, 4 atoms in the primitive cell, 19.32 Å³ per atom, 4.19 g/cm³", "Neighbours: Zn has 4 S (3 at 2.32 and 1 at 2.33 Å) [ZnS₄ tetrahedron]. S has 4 Zn (3 at 2.32 and 1 at 2.33 Å). The shortest Zn–Zn distance is 3.79 Å.", "Formation energy: −0.974 eV per atom, from hcp Zn (space group P6_3/mmc) and orthorhombic S₈ (space group Fddd).", "Magnetism: no moments.", "r²SCAN had relaxed the crystal to 19.59 Å³ per atom.", "Band gap (HSEsol): 3.37 eV, direct, at Γ. On this structure r²SCAN's gap is 2.85 eV, and direct."]}, "run_times": {"this_calculation": ["r²SCAN single point, 4 runs (4 atoms): from 3 s to 10 s (both of those: 600 k-points) on 4 vCPUs (Intel Xeon), summing to 25 s.", "r²SCAN relaxation (4 atoms, 144 k-points, 4 steps): 5 s on 4 vCPUs (Intel Xeon 6975P-C).", "HSEsol relaxation (4 atoms, 75 k-points, 4 steps): 37 s on 16 vCPUs (Intel Xeon).", "r²SCAN single point with band energies, 2 runs (4 atoms, 144 k-points): 2 s (bands at 3 k-points) and 14 s (bands at 88 k-points) on 4 vCPUs (Intel Xeon).", "HSEsol single point (4 atoms, 144 k-points): 7 s on 16 vCPUs (Intel Xeon).", "Together these used 15 vCPU-minutes."]}}